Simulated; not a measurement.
{"formula": "K3CuCd2F9", "space_group": "C2/m", "property": "magnetic ground state among collinear orders", "method": {"name": "r²SCAN", "program": "dft", "known_error": "On insulators without a U in our tests, it told rightly whether a magnet has a net moment or is an antiferromagnet in 124 of 135, missed measured ordered moments by 0.4 μB on average, and gave an order to 9 of 22 that really have none. Its competing phases and elements may have used any of our builds. Put on one zero, their energies agreed within 0.13 meV per atom in nine of ten, but about one magnetic run in fifty ended in another state."}, "notes": ["The moments are spins alone, and a site's is that within a sphere whose radius is about 0.4 of its atom's shortest bond.", "A label such as F3 counts that element's sites, in the structure's order."], "caution": "Some of these results are doubtful; see the notes after them.", "structure": {"cell": {"a": 10.344, "b": 6.036, "c": 7.371, "beta": 92.12}, "sites": [["K", "2a", 0, 0, 0], ["K", "4i", 0.3388, 0, 0.3259], ["Cu", "2c", 0, 0, 0.5], ["Cd", "4i", 0.3269, 0, 0.8163], ["F", "2b", 0, 0.5, 0], ["F", "4e", 0.25, 0.25, 0], ["F", "4i", 0.126, 0, 0.6902], ["F", "8j", 0.104, 0.2438, 0.3655]], "relaxed_in": "r²SCAN", "starting_structure": "a calculated one from the Alexandria database"}, "values": {"magnetic_order": "antiferromagnetic", "kind_of_order_is_decided_in_this_method": true, "net_moment_μB_per_formula_unit": 0.0, "site_moments_μB": {"Cu": [0.78, -0.78], "F3": [0.05, -0.05]}, "list_of_orders_from_another_structure_or_filling": [{"order": "spins opposed in 2/3 of the Cu–Cu pairs at 6.01 Å and none at 7.40 Å", "energy_meV_per_magnetic_atom": -48}, {"order": "the ground state's order (spins opposed in 2/3 of the Cu–Cu pairs at 6.01 Å and all at 7.40 Å)", "energy_meV_per_magnetic_atom": -48}, {"order": "parallel spins", "energy_meV_per_magnetic_atom": 0}, {"order": "spins opposed in none of the Cu–Cu pairs at 6.01 Å and all at 7.40 Å", "energy_meV_per_magnetic_atom": 1.5}]}, "ground_state": {"method": "r²SCAN", "program": "dft", "energy_above_hull_meV_per_atom": 26}, "notes_on_the_results": {"notes": ["By their coarse meshes of k-points, the list's energies can be several meV off.", "The crystal's relaxation began in space group P-3m1 with 15 atoms in the primitive cell, and didn't keep that symmetry.", "Spins are opposed in all of the Cu–Cu pairs at 5.99 Å and in none at 6.04 Å. With its spins parallel, the net moment is 1.00 μB per formula unit, which counts the spin outside the spheres too.", "This is the lowest state found from seven collinear starts. The list's distances and energies, per Cu, are from rougher runs with fewer k-points, on the structure to which parallel spins first relaxed. With the two compared states relaxed and with the full k-points, this state lies 1.2 meV per Cu below parallel spins. The order that is lowest in the list has no final run to set against this one, so the pattern of the opposed spins is in doubt. The list leaves out the state without moments, which lies at +391. In the list, the states at 0 and +1.5 are metals.", "The starting structure's symmetry leaves electrons in a partly filled degenerate level, which this order's lower symmetry splits. Parallel spins weren't found with the same distortion, so the small difference between the two may hold more than a coupling of the spins.", "The list is from before parallel spins gained 265 meV per Cu, so its differences hold much of that gain, and aren't couplings of the spins.", "Without a U, the gap in r²SCAN of a compound with moments on an open d shell can be several times too narrow."]}}